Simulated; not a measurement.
{"formula": "Fr2MnTiS4", "space_group": "Fddd", "property": "electric field gradients and quadrupole couplings", "method": {"name": "r²SCAN+rVV10", "program": "dft", "known_error": "In our tests on 74 crystals, none a known magnet or with a U, 83 quadrupole couplings lay typically 10% from the measured ones, but small ones can be far off, and in four salts with nearly degenerate d orbitals Fe's Mössbauer splittings were mostly 1.6 to 3 times too large."}, "notes": ["The gradients are for atoms at rest. Vzz is the tensor's principal value of largest size. A coupling is the size of eQVzz/h, for the isotope's tabulated quadrupole moment Q (Stone, IAEA, INDC(NDS)-0833, 2021).", "We haven't compared a gradient at Fr with measurement, so the known error doesn't cover it.", "The gradients are those of the magnetic state, whose order, uneven filling of the orbitals or slight distortion can give a site a gradient or an asymmetry that the structure's symmetry forbids. Where it makes a site's atoms differ, the largest is given. An NQR line leaves out the hyperfine field of that order, which would split it.", "The values leave out spin–orbit coupling.", "The remaining notes are on the crystal's structure and ground state.", "Nearly all the compounds of Fr from which the hull is built are copies of like elements' compounds, so a missing competing phase is likelier than usual.", "Without a U, the gap in r²SCAN+rVV10 of a compound with moments on an open d shell can be several times too narrow.", "r²SCAN+rVV10 can choose the wrong magnetic order, or give one to a crystal that really has none."], "values": {"sites": {"Fr": {"Vzz_1e21_V_per_m2": 14.0, "asymmetry": 0.66}, "Mn": {"Vzz_1e21_V_per_m2": -3.85, "asymmetry": 0.23, "Vzz_axis": "along a", "isotope": "55Mn", "quadrupole_coupling_size_MHz": 30.7, "highest_NQR_line_MHz": 9.13}, "Ti": {"Vzz_1e21_V_per_m2": -2.03, "asymmetry": 0.47, "isotope": "49Ti", "quadrupole_coupling_size_MHz": 12.1, "highest_NQR_line_MHz": 2.54}, "S": {"Vzz_1e21_V_per_m2": 2.16, "asymmetry": 0.14, "isotope": "33S", "quadrupole_coupling_size_MHz": 3.62, "highest_NQR_line_MHz": 1.82}}}, "structure": {"origin_choice": 2, "cell": {"a": 5.89, "b": 14.013, "c": 24.794}, "sites": [["Fr", "16g", 0.125, 0.125, 0.3003], ["Mn", "8a", 0.125, 0.125, 0.125], ["Ti", "8b", 0.125, 0.125, 0.625], ["S", "32h", 0.1114, 0.2828, 0.8247]], "relaxed_in": "r²SCAN+rVV10", "starting_structure": "a guess, made by putting other elements into another crystal's structure, with its cell estimated from like compounds, by learned potentials and a fit to DFT's volumes"}, "ground_state": {"method": "r²SCAN+rVV10", "program": "dft", "energy_above_hull_meV_per_atom": 1, "magnetic_order": "antiferromagnetic"}, "notes_on_the_results": {"notes": ["By Löwdin's projections, Mn's d orbitals hold 5.39 electrons, and dxy + dx²−y² − (dxz + dyz)/2 − dz² is −0.06, with z along the axis of Vzz. These counts move charge from anions to cations, so they compare only between sites with like neighbours, and to about 0.03 electron. A positive imbalance makes Vzz more positive, but uneven p orbitals, which aren't counted, often outweigh it."]}, "run_times": {"this_property": ["r²SCAN+rVV10 single point with electric field gradients (16 atoms, 80 k-points, spin-polarised): 54 s on 16 vCPUs (Intel Xeon).", "r²SCAN+rVV10 single point (16 atoms, 80 k-points, spin-polarised): 66 s on 16 vCPUs (Intel Xeon).", "Together these used 32 vCPU-minutes."]}}